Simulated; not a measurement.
{"formula": "Ti6MoIr5", "space_group": "Cmmm", "property": "orbital make-up of the electronic states", "method": {"name": "r²SCAN, with Löwdin's projections of the states", "program": "our DFT code", "known_error": "In our tests on 61 crystals, our DFT code and VASP agreed within 0.05 eV on a centre and 1 point on a share nine times in ten, but another choice of orbitals often changes a share by 10 to 60% of itself, and typically moves a centre by 0.1 eV, or by 0.3 for an early metal's d and 0.7 for a metal's p."}, "notes": ["Our DFT code projects the states on free atoms' orbitals, made orthogonal by Löwdin's method, and our own script averages over energy, so counts and shares are approximate.", "A shell's centre is the mean energy of the middle 80% of its filled states, over all its element's atoms, and its marks are the means around their 10% and 90% points. Its count includes its share of the bonds, so a formally empty shell has one too.", "Energies are from the Fermi level, and states are counted down to −12 eV, or −17 for Ti 3d and Mo 4d. A shell may have gaps between its marks, so its centre is a mean and needn't be a level. Weight in a distant band can pull a mark far out, and the centre too.", "Densities of states are of both spins, and are converged to about 5%, except beside narrow peaks and in dips. Those at the Fermi level are averaged over about 0.1 eV, so beside a steep edge they take in its tail.", "The rest of the states lies in shells that aren't named, such as most elements' outer s, or in no orbital, as between the atoms. Most metals' empty p shells aren't projected on, so their neighbours' counts and shares take in part of that weight.", "These states are calculated without spin–orbit coupling, which would split Ir 5d."], "values": {"filled_shells": {"Ti 3d": {"electrons_per_atom": 2.8, "centre_eV": -3.08, "lower_mark_eV": -5.5, "upper_mark_eV": -0.8}, "Mo 4d": {"electrons_per_atom": 5.6, "centre_eV": -2.41, "lower_mark_eV": -4.9, "upper_mark_eV": -1.3}, "Ir 5d": {"electrons_per_atom": 8.0, "centre_eV": -3.99, "lower_mark_eV": -5.5, "upper_mark_eV": -2.1}}, "states_at_the_fermi_level_per_eV_per_atom": 0.63, "mean_states_per_eV_per_atom_in_ranges_from_the_fermi_level": {"−1.5 to 0 eV": 0.44, "−0.3 to 0 eV": 0.46, "0 to 0.3 eV": 1.0, "0 to 1.5 eV": 1.54}, "shares_at_the_fermi_level_percent": {"Ti 3d": 61, "Ir 5d": 27, "Mo 4d": 2, "the rest": 10}, "states_at_the_fermi_level_per_eV_per_atom_of_its_element": {"Ti 3d": 0.76, "Mo 4d": 0.15, "Ir 5d": 0.4}}, "structure": {"cell": {"a": 4.296, "b": 12.898, "c": 6.459}, "sites": [["Ti", "4k", 0, 0, 0.244], ["Ti", "8n", 0, 0.3338, 0.2466], ["Mo", "2b", 0.5, 0, 0], ["Ir", "2c", 0.5, 0, 0.5], ["Ir", "4i", 0, 0.1689, 0], ["Ir", "4j", 0, 0.1668, 0.5]], "relaxed_in": "r²SCAN", "starting_structure": "a calculated one from the Alexandria database"}, "ground_state": {"method": "r²SCAN", "program": "our DFT code", "energy_above_hull_meV_per_atom": 23, "magnetic_order": "none"}, "notes_on_the_results": {"notes": ["Within 1.5 eV of the Fermi level the density of states, per eV and atom and averaged over about 0.1 eV, is highest (1.82) at +1.25 eV. Within 1.5 eV of the Fermi level it is lowest (0.23) at −0.70 eV."]}, "run_times": {"this_property": ["Our DFT code, r²SCAN single point with density of states (12 atoms, 486 k-points, 2,560-point k-mesh for the density of states): 43 s on 16 vCPUs (AMD EPYC)."]}}